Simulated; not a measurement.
{"material": "amorphous SiO₂/largely crystalline HfO₂ with an oxide layer of 50% Ho and 50% Tl", "family": "dipole layers between amorphous silica and largely crystalline hafnia", "design": {"dopant": "Ho", "codopant": "Tl", "share": 50}, "added_cations_1e14_per_cm2": {"Ho": 3.63, "Tl": 3.63}, "method": "Learned potentials made this structure. NEP89 quenched the two films, and PET-MAD relaxed them, and then, with every mass set to 25 u, melted the middle of the stack at 5000 K, held it at 3200 K for 4.5 ps, cooled it to 1400 K in 9 ps and then to 100 K, and relaxed it. r²SCAN in our DFT code at 500 eV (PAW, Γ point, dipole correction) then relaxed it for up to 12 steps, towards 0.12 eV/Å. Atoms tagged 0 stayed where the potentials put them, and those tagged 2 moved as one body. The undoped stacks' and crystalline oxides' values were calculated beforehand in our DFT code, with the same PAW files. A threshold shift is the vacuum step of a blank, which is the same stack with a layer of HfO₂, less this stack's. The learned potential is poor for open 4f shells, so it melted Y in place of Ho, and only the DFT relaxation tells the two apart. There Ho is trivalent, with its 4f electrons held in the core, so their levels are left out of the gap.", "check_against_measurements": "This method missed its check: for six elements, differences between mean shifts were 0.32 V off, where 0.25 was allowed and predicting no change gives 0.44. That supports a large change's direction, and not its size. The other quantities are unchecked. No measured shift was compared for Ho. No measured shift was compared for Tl.", "limits": "There is no silicon channel, gate metal or fixed charge, and the layer was put at the interface by hand. The potentials have no explicit long-range electrostatics. PET-MAD's energies favour large dipoles more than r²SCAN's do, so it probably exaggerates differences between layers. The slab's free faces can set its gap. The melt's height is fixed by an assumed volume for each oxide, which the added thickness mostly repeats.", "note": "This is one small glass. Its step scatters from glass to glass by 0.6 to 1.2 V, depending on the layer, so only the mean of many is a prediction. A state's shares are as our DFT code divides it among the atoms, and another division would give other shares.", "caution": "Some of these results are doubtful; see the notes after them.", "zero_of_the_shifts": "The blank only adds HfO₂ to HfO₂, which should shift nothing, yet its vacuum step lies 0.26 ± 0.05 V from that of the stack with no layer, for an unknown cause. So the zero of these shifts is unsure by about that much, and those from the blank were mostly more negative than the measured ones.", "threshold_shift_of_all_cells_V": {"mean": -0.807, "standard_error": 0.076, "cells": 126, "mean_from_the_stack_with_no_layer": -0.536}, "r2SCAN": {"vacuum_step_hafnia_less_silica_eV": -0.539, "slab_gap_eV": 3.432, "highest_filled_state_shares": {"O": 0.89, "Si": 0.0, "Hf": 0.05, "Ho": 0.01, "Tl": 0.06}, "lowest_empty_state_shares": {"O": 0.4, "Si": 0.06, "Hf": 0.04, "Ho": 0.03, "Tl": 0.47}, "threshold_shift_V": -0.922, "largest_force_left_eV_per_angstrom": 3.385, "dopants": {"Ho": {"effective_coordination_number": 5.6, "oxygen_bond_angstrom": 2.263, "share_of_its_oxygens_on_Si": 0.38, "share_of_its_oxygens_on_Hf": 0.62}, "Tl": {"effective_coordination_number": 3.55, "oxygen_bond_angstrom": 2.69, "share_of_its_oxygens_on_Si": 0.69, "share_of_its_oxygens_on_Hf": 0.38}}, "Si_O_Si_bridges": 42, "oxygens_on_one_Si": 11, "O_O_bonds": 0}, "structure_from_the_learned_potentials": {"cell_angstrom": [10.5, 10.5, 29.0], "elements": "O Si O O O O O O O O O O O Si Si Si O O Si Si O O O O Si Si O Si Si O Si O Si O O O O Si O Si Si O O O Si O O O O O Si O O O O O O O Si O Si O Si O O Si Si Si Si O O O Hf O O Hf Hf O O O O O O O O O O O O Hf O O O Hf O Hf O O O O O O Hf O Hf O O Hf Hf Hf O O Hf O O O Hf Hf O O O O Hf O Hf Hf O Hf O Hf O Hf O O Hf Hf O O O Hf O O O Hf Ho Tl O O Tl O O O Tl O Ho O Ho O Tl Ho", "tags": "0110011100010000110011011111000110010011100000101001011000011110001100111112112222211121222111121121222111221121222211221121212211222112221112121111111111111111", "positions_angstrom": [[9.02, 7.674, 6.086], [6.545, 0.138, 15.073], [3.297, 6.524, 11.248], [6.569, 7.898, 8.696], [5.704, 0.952, 7.738], [0.329, 8.784, 15.454], [7.984, 0.172, 11.59], [2.565, 1.932, 9.382], [7.184, 9.766, 6.148], [5.627, 4.313, 5.52], [6.888, 3.154, 7.405], [8.809, 2.66, 12.213], [9.786, 10.264, 6.046], [10.114, 6.482, 6.424], [3.222, 9.884, 6.366], [6.782, 3.162, 5.777], [1.612, 7.997, 13.084], [5.254, 7.165, 12.888], [4.653, 4.762, 6.786], [9.652, 3.538, 6.061], [5.686, 2.89, 9.788], [1.014, 6.648, 10.818], [3.261, 10.345, 7.918], [9.907, 1.449, 10.166], [4.899, 6.134, 11.734], [2.194, 6.187, 9.8], [1.791, 10.002, 10.247], [1.804, 6.622, 12.306], [9.175, 4.836, 8.683], [6.327, 1.685, 5.286], [5.993, 0.391, 6.214], [5.316, 1.072, 15.606], [1.229, 9.257, 14.172], [0.166, 2.249, 5.919], [3.303, 5.57, 6.362], [1.768, 5.354, 13.206], [5.41, 5.811, 7.752], [2.508, 6.942, 6.778], [0.438, 10.244, 13.17], [5.211, 3.112, 11.344], [7.946, 8.479, 9.313], [2.224, 7.022, 8.371], [3.272, 8.268, 6.286], [9.987, 6.098, 8.016], [8.67, 9.215, 6.577], [1.891, 0.118, 5.745], [8.699, 8.217, 10.616], [4.352, 3.371, 7.622], [6.141, 2.136, 12.196], [10.084, 5.055, 5.614], [0.534, 0.724, 6.449], [9.596, 4.218, 10.114], [1.067, 7.062, 6.067], [5.27, 4.6, 12.025], [5.641, 6.389, 10.356], [8.748, 9.251, 8.198], [8.274, 3.358, 5.205], [9.363, 3.619, 7.644], [5.638, 2.512, 8.211], [3.603, 2.855, 11.472], [7.642, 1.454, 12.437], [2.657, 9.791, 14.72], [9.892, 2.814, 10.938], [4.597, 10.316, 5.646], [0.81, 0.624, 8.078], [6.348, 6.304, 8.952], [2.334, 3.1, 10.457], [5.569, 7.581, 14.467], [2.168, 0.381, 8.968], [7.698, 5.417, 8.947], [1.198, 6.966, 17.546], [2.426, 4.59, 9.679], [0.111, 4.749, 17.902], [7.457, 0.986, 14.015], [7.309, 8.393, 20.097], [2.041, 0.767, 23.362], [2.265, 10.039, 19.661], [0.893, 8.48, 19.748], [3.79, 7.165, 23.794], [3.79, 9.972, 23.735], [7.289, 9.974, 23.742], [7.292, 1.916, 23.793], [3.79, 4.723, 23.74], [7.485, 10.243, 16.304], [9.97, 2.816, 17.817], [3.992, 3.37, 20.272], [9.03, 4.77, 21.786], [0.867, 4.758, 16.063], [9.039, 7.491, 21.979], [9.04, 0.769, 23.365], [5.539, 10.018, 21.781], [2.098, 9.866, 17.629], [3.637, 8.583, 20.214], [5.64, 1.297, 19.771], [7.62, 0.752, 19.467], [2.041, 6.017, 23.367], [8.737, 5.547, 17.796], [0.993, 3.074, 11.366], [9.029, 10.018, 21.781], [6.803, 6.023, 19.388], [7.288, 4.725, 23.748], [5.539, 4.769, 21.786], [5.542, 0.768, 23.366], [5.197, 5.052, 17.492], [5.462, 4.473, 19.537], [9.037, 8.049, 18.197], [3.79, 1.913, 23.792], [0.291, 3.354, 22.267], [0.328, 8.804, 17.48], [2.155, 6.727, 19.453], [2.038, 4.765, 21.784], [5.362, 2.54, 18.223], [3.792, 8.603, 22.264], [2.041, 2.239, 21.975], [5.54, 7.49, 21.981], [2.038, 10.014, 21.779], [5.305, 7.696, 19.292], [7.612, 9.591, 18.224], [0.288, 9.973, 23.732], [0.291, 7.165, 23.792], [3.611, 0.977, 19.743], [0.094, 6.004, 19.68], [0.291, 8.602, 22.263], [2.157, 4.763, 18.489], [7.29, 3.359, 22.27], [9.519, 1.662, 19.379], [7.292, 7.167, 23.795], [3.791, 3.354, 22.266], [3.625, 7.533, 17.93], [5.397, 3.067, 16.303], [0.292, 1.914, 23.792], [9.039, 6.02, 23.37], [5.543, 2.241, 21.981], [4.146, 6.089, 19.905], [8.717, 6.725, 19.65], [5.541, 6.018, 23.37], [9.04, 2.242, 21.978], [0.289, 4.724, 23.738], [3.771, 3.846, 15.575], [6.948, 5.887, 16.862], [6.941, 3.186, 20.172], [2.04, 7.488, 21.977], [5.53, 9.977, 18.615], [7.29, 8.608, 22.267], [2.996, 5.725, 16.484], [9.865, 5.525, 14.353], [4.199, 7.339, 15.296], [5.787, 9.245, 14.522], [3.604, 10.369, 12.403], [6.346, 7.831, 17.511], [9.587, 0.003, 17.986], [7.022, 4.057, 15.915], [9.732, 1.379, 15.714], [0.815, 0.904, 19.738], [3.961, 9.28, 16.526], [6.817, 6.758, 15.029], [10.114, 10.068, 11.161], [0.122, 3.299, 20.18], [1.95, 2.967, 14.264], [2.123, 2.747, 19.541]]}, "structure_after_r2SCAN": {"cell_angstrom": [10.5, 10.5, 29.0], "elements": "O Si O O O O O O O O O O O Si Si Si O O Si Si O O O O Si Si O Si Si O Si O Si O O O O Si O Si Si O O O Si O O O O O Si O O O O O O O Si O Si O Si O O Si Si Si Si O O O Hf O O Hf Hf O O O O O O O O O O O O Hf O O O Hf O Hf O O O O O O Hf O Hf O O Hf Hf Hf O O Hf O O O Hf Hf O O O O Hf O Hf Hf O Hf O Hf O Hf O O Hf Hf O O O Hf O O O Hf Ho Tl O O Tl O O O Tl O Ho O Ho O Tl Ho", "tags": "0110011100010000110011011111000110010011100000101001011000011110001100111112112222211121222111121121222111221121222211221121212211222112221112121111111111111111", "positions_angstrom": [[9.02, 7.674, 6.086], [6.482, -0.114, 14.407], [3.144, 6.356, 11.178], [6.569, 7.898, 8.696], [5.704, 0.952, 7.738], [0.096, 8.686, 14.955], [7.284, -0.075, 10.184], [2.571, 1.887, 9.407], [7.184, 9.766, 6.148], [5.627, 4.313, 5.52], [6.888, 3.154, 7.405], [8.423, 2.142, 11.679], [9.786, 10.264, 6.046], [10.114, 6.482, 6.424], [3.222, 9.884, 6.366], [6.782, 3.162, 5.777], [1.306, 8.05, 12.648], [5.216, 7.163, 12.535], [4.653, 4.762, 6.786], [9.652, 3.538, 6.061], [5.635, 2.973, 9.758], [0.87, 6.468, 10.728], [3.261, 10.345, 7.918], [10.01, 1.118, 10.067], [4.774, 5.966, 11.613], [2.087, 6.085, 9.723], [1.884, 9.857, 10.156], [1.642, 6.597, 12.198], [9.175, 4.836, 8.683], [6.327, 1.685, 5.286], [5.993, 0.391, 6.214], [5.581, 1.186, 14.69], [1.076, 9.266, 13.815], [0.166, 2.249, 5.919], [3.303, 5.57, 6.362], [1.685, 5.559, 13.326], [5.41, 5.811, 7.752], [2.508, 6.942, 6.778], [0.306, 10.305, 12.863], [5.075, 3.039, 11.284], [7.714, 8.971, 9.51], [2.224, 7.022, 8.371], [3.272, 8.268, 6.286], [9.987, 6.098, 8.016], [8.67, 9.215, 6.577], [1.891, 0.118, 5.745], [8.738, 8.203, 10.517], [4.352, 3.371, 7.622], [5.862, 1.786, 11.904], [10.084, 5.055, 5.614], [0.534, 0.724, 6.449], [9.492, 4.002, 10.052], [1.067, 7.062, 6.067], [5.242, 4.477, 12.072], [5.418, 6.12, 10.201], [8.748, 9.251, 8.198], [8.274, 3.358, 5.205], [9.363, 3.619, 7.644], [5.638, 2.512, 8.211], [3.458, 2.929, 11.456], [7.276, 0.915, 11.593], [2.552, 9.65, 14.331], [9.775, 2.528, 10.731], [4.597, 10.316, 5.646], [0.81, 0.624, 8.078], [6.348, 6.304, 8.952], [2.198, 3.061, 10.422], [5.46, 7.412, 14.138], [2.168, 0.381, 8.968], [7.698, 5.417, 8.947], [0.952, 6.668, 16.928], [2.249, 4.489, 9.56], [-0.158, 4.299, 17.529], [7.343, -0.058, 12.954], [7.157, 8.202, 19.449], [1.919, 0.552, 22.685], [2.028, 9.783, 19.024], [0.611, 8.238, 19.192], [3.668, 6.951, 23.117], [3.668, 9.758, 23.057], [7.167, 9.76, 23.065], [7.17, 1.701, 23.116], [3.669, 4.508, 23.062], [7.431, 10.09, 15.659], [9.428, 2.478, 17.274], [3.935, 3.037, 19.596], [8.909, 4.555, 21.109], [0.598, 4.18, 15.661], [8.918, 7.276, 21.301], [8.918, 0.554, 22.687], [5.417, 9.803, 21.104], [1.871, 9.506, 17.046], [3.499, 8.389, 19.548], [5.417, 1.087, 19.071], [7.373, 0.481, 18.891], [1.919, 5.803, 22.69], [8.586, 5.196, 17.353], [0.836, 2.924, 11.297], [8.908, 9.804, 21.103], [6.668, 5.836, 18.839], [7.167, 4.511, 23.071], [5.418, 4.555, 21.108], [5.42, 0.553, 22.689], [5.195, 4.841, 16.902], [5.372, 4.222, 18.888], [8.711, 7.697, 17.432], [3.669, 1.699, 23.115], [0.17, 3.139, 21.589], [0.082, 8.488, 16.939], [1.996, 6.381, 18.828], [1.916, 4.55, 21.107], [5.301, 2.316, 17.505], [3.671, 8.389, 21.586], [1.92, 2.024, 21.298], [5.419, 7.276, 21.304], [1.916, 9.799, 21.102], [5.121, 7.393, 18.753], [7.385, 9.36, 17.608], [0.167, 9.758, 23.055], [0.17, 6.951, 23.115], [3.4, 0.706, 18.969], [-0.056, 5.753, 19.117], [0.169, 8.388, 21.585], [1.99, 4.482, 17.906], [7.169, 3.144, 21.592], [9.268, 1.351, 18.846], [7.17, 6.952, 23.118], [3.67, 3.14, 21.589], [3.369, 7.159, 17.377], [5.372, 3.007, 15.641], [0.171, 1.7, 23.114], [8.918, 5.805, 22.692], [5.421, 2.026, 21.303], [3.994, 5.795, 19.327], [8.597, 6.528, 19.066], [5.42, 5.804, 22.693], [8.919, 2.028, 21.301], [0.168, 4.509, 23.06], [3.687, 3.697, 14.976], [6.899, 5.752, 16.377], [6.869, 2.984, 19.507], [1.919, 7.273, 21.3], [5.315, 9.835, 17.837], [7.168, 8.393, 21.589], [2.592, 5.459, 15.761], [9.426, 4.754, 13.926], [4.079, 7.01, 14.85], [5.459, 9.069, 14.296], [3.713, 9.981, 12.105], [6.052, 7.636, 16.94], [9.371, -0.321, 17.52], [7.014, 4.018, 15.266], [9.378, 1.208, 15.152], [0.658, 0.712, 19.101], [3.806, 8.911, 16.131], [6.804, 6.694, 14.57], [10.344, 9.7, 10.9], [0.001, 3.102, 19.436], [1.833, 2.462, 14.075], [2.036, 2.468, 18.915]]}, "notes_on_the_results": {"known_limit": "Where our DFT code holds a lanthanide's 4f shell in the core, it uses pslibrary's PAW files with an added f projector. That projector was set by agreement with VASP, so a repeat in VASP isn't wholly independent. "}, "run_times": ["melt and quench of 2 cells with the learned potential PET-MAD, 64 runs (160 atoms): 2,707 to 10,926 s each on 4 vCPUs (AMD EPYC, Intel Xeon).", "r²SCAN relaxation in our DFT code, 126 runs (160 atoms): 123 to 1,698 s each on 16 vCPUs (AMD EPYC, Intel Xeon).", "HSE06 single point in our DFT code, 4 runs (160 atoms): 469 to 783 s each on 16 vCPUs (AMD EPYC, Intel Xeon)."]}